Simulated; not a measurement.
{"material": "amorphous In₅₁Ge₂₉W₂₀ oxide", "nominal_atomic_percent": {"Ge": 9.85, "In": 17.32, "O": 66.04, "W": 6.79}, "how_its_cells_were_made": "The learned potential PET-MAD-S 1.6 cooled 6 melts of about 102 atoms (starting temperature 3300 to 3700 K) at 74 to 82 K/ps, with its pressure corrected to DFT's, to 45% of their starting temperature, and then to 300 K in a few ps. VASP, in r²SCAN+rVV10 without spin, then relaxed each glass's atoms and volume at 0 K. Springs kept the hot anions from pairing. So fast a quench leaves more disorder than a real glass has, and the composition may really crystallise or unmix.", "cell": "Number 1 of 6. One cell's values scatter about the glass's.", "atoms_in_the_cell": {"Ge": 10, "In": 18, "O": 68, "W": 7}, "structure": {"method": "A learned potential's quench, last relaxed in r²SCAN+rVV10 by our DFT code.", "cubic_cell_side_angstrom": 10.98, "positions_angstrom": {"Ge": [[4.59, 7.81, 10.03], [2.58, 9.55, 7.36], [0.45, 0.61, 6.36], [10.56, 6.6, 8.91], [7.0, 1.2, 5.03], [0.89, 9.04, 3.07], [7.21, 8.18, 4.55], [10.79, 8.43, 6.31], [3.21, 10.8, 2.25], [5.99, 5.04, 9.54]], "In": [[6.0, 9.97, 7.66], [3.63, 6.19, 2.1], [9.44, 0.18, 3.79], [5.88, 8.92, 1.86], [4.29, 2.9, 3.49], [1.83, 5.43, 5.05], [9.66, 3.28, 5.38], [1.31, 9.0, 10.58], [9.77, 3.12, 1.23], [3.94, 0.16, 10.09], [2.71, 5.56, 8.58], [1.19, 2.15, 3.77], [7.81, 7.19, 7.7], [9.58, 10.29, 8.63], [0.33, 3.1, 8.44], [4.39, 7.32, 5.51], [9.78, 6.45, 4.13], [9.13, 9.02, 1.12]], "O": [[0.47, 0.23, 4.55], [10.14, 2.37, 3.2], [4.96, 10.74, 2.19], [6.52, 7.82, 6.16], [9.46, 3.42, 7.54], [3.75, 1.6, 5.23], [2.85, 1.47, 2.65], [5.63, 5.55, 2.65], [5.59, 8.32, 3.83], [10.79, 5.04, 5.24], [2.3, 10.02, 9.03], [2.68, 10.35, 0.63], [4.52, 7.68, 0.84], [5.37, 5.33, 5.28], [6.72, 5.26, 0.23], [7.35, 0.74, 3.34], [4.19, 8.98, 6.93], [6.61, 5.19, 7.75], [6.19, 10.94, 5.86], [8.44, 4.58, 2.28], [0.61, 5.46, 8.08], [4.53, 0.68, 8.07], [6.12, 2.76, 4.81], [2.12, 5.65, 0.73], [7.42, 7.57, 1.26], [5.14, 9.44, 9.68], [8.07, 0.83, 8.89], [3.11, 5.97, 6.61], [9.9, 7.24, 1.95], [7.81, 9.19, 8.26], [10.59, 10.05, 2.35], [10.28, 9.77, 10.53], [8.71, 1.37, 5.44], [2.31, 2.73, 7.71], [0.21, 8.11, 4.41], [5.75, 2.41, 2.13], [4.78, 3.32, 7.04], [9.69, 2.84, 9.94], [0.51, 2.36, 5.9], [8.42, 9.27, 4.01], [1.35, 8.04, 1.63], [7.18, 2.63, 7.15], [10.38, 4.96, 0.45], [3.71, 4.05, 1.66], [8.91, 6.16, 9.07], [8.19, 1.81, 0.92], [1.05, 2.9, 1.27], [9.37, 7.39, 6.07], [2.52, 3.72, 4.16], [7.77, 6.67, 3.73], [5.77, 0.91, 10.85], [6.88, 3.42, 9.63], [4.28, 4.69, 9.73], [10.65, 8.23, 8.17], [0.65, 5.58, 2.91], [2.97, 7.46, 9.52], [1.68, 4.05, 9.83], [0.29, 7.15, 10.44], [1.6, 8.4, 6.48], [10.26, 10.12, 6.5], [3.2, 2.02, 10.7], [5.9, 6.88, 9.32], [8.01, 4.61, 5.42], [2.48, 9.72, 3.42], [10.92, 0.97, 8.08], [3.06, 6.78, 3.96], [2.2, 0.18, 6.66], [7.41, 10.2, 1.24]], "W": [[6.43, 4.21, 6.14], [3.7, 1.91, 6.97], [0.37, 6.2, 1.26], [8.22, 2.59, 8.73], [6.67, 1.06, 1.4], [7.2, 5.81, 1.88], [2.49, 3.48, 0.39]]}}, "density": {"method": "The volume that VASP's r²SCAN+rVV10 gave after the learned potential's quench.", "known_error": "It was 4% from the measured density (root mean square) in 45 oxide glasses and dense films.", "g_per_cm3": 6.48}, "thermal_conductivity": {"method": "Calculated by the harmonic theory of Allen and Feldman, in r²SCAN+rVV10 without spin, by our plane-wave PAW DFT code. That relaxed the cell's atoms again at its volume, to 0.003 eV/Å, and found its force constants by perturbation theory, at 500 eV and Γ. They were interpolated to 4×4×4 wavevectors, with the long-ranged forces of the Born charges. A mode's diffusivity sums its couplings to the others by the heat flux, and we gave that sum's delta function a Gaussian's standard deviation of 1 meV, which is four spacings of the lower half of the modes. The modes have Bose–Einstein statistics, and the structure is frozen at every temperature. Anharmonicity, the long free paths of sound waves, any electrons' heat and a film's interfaces are left out.", "known_error": "It usually reads low, and it failed its check on films. For about 55 bulk oxide glasses at room temperature, it gave a median 0.8 of the measured value, and 0.65 to 1.1 for eight in ten. About a quarter of those were measured as diffusivities, which we multiplied by our own heat capacities. For 19 oxide and nitride films the median was 0.8 too, but that range was 0.5 to 1.6, and it predicted the changes between one laboratory's films no better than assuming none. In–Zn and In–Ga–Zn oxides read 0.45 to 0.75, and no oxide of Hf or Zr could be checked. Other temperatures are nearly unchecked, and the cold values can be much lower still, as Si₃N₄'s was at 100 K.", "at_300_k_w_per_m_k": 0.689, "along_x_y_and_z_at_300_k_w_per_m_k": [0.742, 0.649, 0.675], "by_temperature_w_per_m_k": {"100 K": 0.399, "150 K": 0.516, "200 K": 0.594, "250 K": 0.649, "300 K": 0.689, "400 K": 0.739, "500 K": 0.769, "600 K": 0.787}}, "dielectric_response": {"method": "Perturbation theory in r²SCAN+rVV10 by our DFT code, on a shifted 2×2×2 mesh, with the ions' part from the harmonic modes at Γ. One soft mode can dominate that part in a cell.", "known_error": "These weren't themselves checked against measurements. In 356 oxide cells both constants were a median 2% above those of a method in VASP, whose static constant erred by about 25% against measured oxides. That one was 1.6 to 1.8 times too high for five of nine films with much La or Zr, and only 0.4 to 0.6 of the four highest measured constants, those of Nb₂O₅, SrTa₂O₆, LaLuO₃ and a bismuth borate.", "electronic_dielectric_constant": 4.07, "static_dielectric_constant": 14.2, "mean_born_charges_e": {"Ge": 3.59, "In": 3.54, "O": -2.06, "W": 5.77}}, "run_times": ["r²SCAN+rVV10 relaxation, perturbation theory with a field and Allen–Feldman sums in our DFT code (103 atoms): 743 s on 16 vCPUs (AMD EPYC)."]}